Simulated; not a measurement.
{"formula": "Y2Ni3RhSi4", "space_group": "P-4m2", "property": "relaxed structure and formation energy", "method": {"name": "r²SCAN", "program": "dft", "known_error": "On alloys and other crystals with few anions or none in our tests, it missed measured formation enthalpies by 0.05 eV per atom and volumes by 1.5% on average. Its competing phases and elements may have used any of our builds. Put on one zero, their energies agreed within 0.13 meV per atom in nine of ten, but about one magnetic run in fifty ended in another state."}, "notes": ["A learned potential took the relaxation's first steps, and DFT finished it. No distortion of lower symmetry was looked for, except any that an order of spins or orbitals brings, so the crystal may be unstable against one.", "The hull is built from a list of measured and predicted phases of these elements, in the same method. Most of those were relaxed by a learned potential and then loosely by DFT, which in a few left the potential's cell as it was.", "In our tests the cohesive energies of 22 transition metals missed by 0.4 eV per atom on average, and a compound carries its elements' errors in proportion.", "The states at the Fermi level are averaged over about 0.1 eV.", "A label such as Ni1 counts that element's sites, in the structure's order.", "The formation energy is relative to hcp Y (ferromagnetic in r²SCAN, unlike the real metal; the moments lower that metal by about 40 meV per Y atom), ferromagnetic fcc Ni, fcc Rh and diamond Si.", "Our list of phases has no other structure of this formula, so none was compared."], "structure": {"cell": {"a": 3.93, "c": 9.698}, "sites": [["Y", "2g", 0, 0.5, 0.2584], ["Ni", "1a", 0, 0, 0], ["Ni", "2g", 0, 0.5, 0.6241], ["Rh", "1b", 0.5, 0.5, 0], ["Si", "1c", 0.5, 0.5, 0.5], ["Si", "1d", 0, 0, 0.5], ["Si", "2g", 0, 0.5, 0.8621]], "relaxed_in": "r²SCAN", "before_relaxation": {"source": "a calculated one from the Alexandria database", "space_group": "P-4m2", "cell": {"a": 3.97, "c": 9.703}, "sites": [["Y", "2g", 0, 0.5, 0.2583], ["Ni", "1a", 0, 0, 0], ["Ni", "2g", 0, 0.5, 0.6236], ["Rh", "1b", 0.5, 0.5, 0], ["Si", "1c", 0.5, 0.5, 0.5], ["Si", "1d", 0, 0, 0.5], ["Si", "2g", 0, 0.5, 0.862]]}}, "values": {"formation_energy_eV_per_atom": -0.944, "energy_above_hull_meV_per_atom": 9, "cohesive_energy_eV_per_atom": 5.58, "band_gap_eV": 0.0, "states_at_fermi_level_per_eV_per_atom": 0.45, "unenhanced_sommerfeld_coefficient_mJ_per_K2_per_mol_of_atoms": 1.06, "density_g_per_cm3": 6.31, "volume_Å3_per_atom": 14.98, "magnetic_order": "none", "dimensions_of_bonding": 3, "is_polar": false, "nearest_neighbours_Å": {"Ni–Si": 2.3, "Rh–Si": 2.38, "Y–Ni": 3.0}, "neighbours": {"Y": "6 Ni (4 at 3.00 and 2 at 3.18 Å), 8 Si (4 at 3.01 and 4 at 3.06 Å) and 2 Rh at 3.18 Å", "Ni1": "4 Si at 2.38 Å, 4 Rh at 2.78 Å and 4 Y at 3.18 Å", "Ni2": "5 Si (4 at 2.30 and 1 at 2.31 Å) and 4 Y at 3.00 Å", "Rh": "4 Si at 2.38 Å, 4 Ni at 2.78 Å and 4 Y at 3.18 Å", "Si1 and Si2": "4 Ni at 2.30 Å, 4 Si at 2.78 Å and 4 Y at 3.06 Å", "Si3": "3 Ni (1 at 2.31 and 2 at 2.38 Å), 2 Rh at 2.38 Å and 4 Y at 3.01 Å"}, "shortest_distances_of_other_pairs_Å": {"Ni–Ni": 3.68, "Y–Y": 3.93, "Rh–Rh": 3.93}, "lowest_mixture_of_other_formulas": [{"formula": "YNi2Si2", "space_group": "I4/mmm", "share_of_atoms": 0.75, "formation_energy_eV_per_atom": -0.873, "structure_is_from": "the Materials Project"}, {"formula": "YRh2Si2", "space_group": "I4/mmm", "share_of_atoms": 0.25, "formation_energy_eV_per_atom": -1.194, "structure_is_from": "the Materials Project"}], "energy_above_that_mixture_meV_per_atom": 9}, "notes_on_the_results": {"notes": ["No lower state came from starting with parallel or opposed spins. The first, coarse run had moments, which died in the relaxation."]}, "run_times": {"relaxation_and_ground_state": ["The learned potential PET-OMat, first guess at the structure, which DFT may not use (10 atoms): 9 s on 4 vCPUs (AMD EPYC).", "r²SCAN single point, 6 runs (10 atoms): from 12 s (256 k-points, light settings) to 24 s (256 k-points, spin-polarised, light settings) on 4 vCPUs (AMD EPYC), summing to 1.9 min.", "r²SCAN single point, 3 runs (20 atoms, 128 k-points, spin-polarised, light settings): 18 to 22 s each on 16 vCPUs (AMD EPYC), summing to 60 s.", "r²SCAN relaxation, 2 runs (10 atoms, 256 k-points, spin-polarised): 17 s (4 steps) and 18 s (5 steps) on 16 vCPUs (AMD EPYC).", "r²SCAN single point with band energies (10 atoms, 294 k-points, bands at 156 k-points): 10 s on 16 vCPUs (AMD EPYC).", "Together these used 36 vCPU-minutes."]}}